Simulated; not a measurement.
{"formula": "Hf3ZrN4", "space_group": "P6_3/mmc", "property": "Bader charges", "method": {"name": "r²SCAN, with Bader's analysis of the density", "program": "our DFT code", "known_error": "In our tests on over 100 crystals, our DFT code's and VASP's mean charges of an element differed by 0.01 e in the median, and by about 0.3 e at most, in perchlorates, where our DFT code's match a calculation with all the electrons."}, "notes": ["Sites are numbered by element in the order of the structure's list, and are given only where an element's atoms differ by 0.05 e or more.", "A Bader charge is not an oxidation state: in a salt it's usually smaller, and in an alloy it also counts how the atoms share the space.", "Our own script averages the atoms' charges, and gives any maximum of the density on a bond between two like atoms of a non-metal or metalloid to those atoms.", "Electrons between the atoms, as in an electride, count as an atom's unless the density has a maximum there.", "The values leave out spin–orbit coupling."], "structure": {"cell": {"a": 3.194, "c": 21.244}, "sites": [["Hf", "2a", 0, 0, 0], ["Hf", "4f", "1/3", "2/3", 0.6236], ["Zr", "2c", "1/3", "2/3", 0.25], ["N", "4e", 0, 0, 0.1822], ["N", "4f", "1/3", "2/3", 0.063]], "relaxed_in": "r²SCAN", "starting_structure": "a calculated one from the Alexandria database"}, "values": {"mean_charges_e": {"Hf": 2.08, "Zr": 1.67, "N": -1.98}, "charges_of_unlike_sites_e": {"Hf1": 1.97, "Hf2": 2.14, "N1": -1.94, "N2": -2.02}, "mean_basin_volumes_Å3": {"Hf": 10.9, "Zr": 12.9, "N": 12.0}}, "ground_state": {"method": "r²SCAN", "program": "our DFT code", "energy_above_hull_meV_per_atom": 30, "magnetic_order": "none"}, "run_times": {"this_property": ["Our DFT code, r²SCAN single point with Bader charges (16 atoms, 768 k-points): 40 s on 4 vCPUs (AMD EPYC)."]}}